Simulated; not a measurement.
{"material": "amorphous Ge₃₈Sb₁₁Se₅₁", "family": "infrared chalcogenide glasses", "design": {"base": "Se", "second": "Sb", "second_percent": 11, "third": "Ge", "third_percent": 38, "fourth": null, "fourth_percent": 0}, "nominal_atomic_percent": {"Ge": 38.0, "Sb": 11.0, "Se": 51.0}, "method": "One cell of this glass, which learned potentials quenched from the melt and DFT then relaxed. One cell's values scatter about the glass's. The melts were cooled under a load, which was chosen to bring six trial glasses near their measured densities. So fast a quench leaves more disorder than a real glass has, and the composition may really crystallise or unmix. VASP then calculated the cells in r²SCAN+rVV10 at one k-point, without spin. A cell counts as relaxed if no force is over 0.15 eV/Å. A learned potential proposes how the ions follow a strain or a field, and directions in which it slides are pinned. That can leave one cell's modulus a fifth too high. The moduli are Voigt's averages, an upper bound. Neighbours are counted within 0.4 Å of the sum of their covalent radii but not across four-membered rings, and their means are over the atoms. The mean bond length averages each kind of bond's median. The formation energy is from the elements' crystals and molecules, whose runs had their own cutoff and k-meshes, with no correction. The electrons' responses are plain r²SCAN's. The spectrum is of independent electrons on a finer mesh, with the empty bands raised by HSE06's shift. Tauc's line is fitted where α is 100,000 to 400,000 per cm. The index is at 1550 nm, from that spectrum alone. The index leaves out the defects' absorption, below the Tauc gap or under 0.25 eV in r²SCAN. A nearly gapless cell's index can be a fifth from the others'.", "check_against_measurements": {"summary": "Against measurements on chalcogenide films and glasses, this method's mean error, and its root-mean-square error in a change, were: density 3% low and 4% (32 cases, and 1 with no value); Young's modulus 14% low and 20% (32 cases); index 7% high and 11% (18 cases); dielectric constant κ 4% high and 24% (8 cases, and 2 with no value); Tauc gap 22% low and 29% (27 cases). Over amorphous materials of all sorts, they were 1% high and 2% for 50 bond lengths, and 1% high and 13% for 53 coordination numbers. Between like materials the Tauc gap did no better than predicting no change. There were too few cases to judge dielectric constant κ. No formation energy or thermal conductivity was compared.", "properties": {"density": {"bar": "met", "least_change_taken_as_resolved": "10%"}, "Young's modulus": {"bar": "missed, with an error in a change of 20%, against a bar of 13% and 44% for predicting no change", "least_change_taken_as_resolved": "22%"}, "refractive index": {"bar": "missed, with an error in a change of 11%, against a bar of 3.5% and 22% for predicting no change", "least_change_taken_as_resolved": "13%"}, "mean bond length": {"bar": "missed, with an error in a change of 2.7% among films, against a bar of 2% and 22% for predicting no change", "least_change_taken_as_resolved": "4%"}, "mean coordination number": {"bar": "missed, with an error in a change of 13% (15% among films), against a bar of 10% and 69% for predicting no change", "least_change_taken_as_resolved": "17%"}}, "failed": {"Tauc gap, between like materials": "an error in a change of 29%, against a bar of 9% and 24% for predicting no change"}}, "atoms_in_the_cell": {"Ge": 37, "Sb": 10, "Se": 49}, "density_g_per_cm3": 4.812, "youngs_modulus_gpa": 25.748, "mean_coordination": 2.833, "mean_bond_length_angstrom": 2.505, "formation_energy_ev_per_atom": -0.129, "static_dielectric_constant": 18.415, "refractive_index": 3.353, "tauc_gap_ev": 0.973, "bulk_modulus_gpa": 19.324, "shear_modulus_gpa": 10.074, "electronic_dielectric_constant": 10.058, "hse06_gap_between_levels_at_gamma_ev": 1.202, "failures": [], "structure_from_the_learned_potential": {"cubic_cell_side_angstrom": 13.882, "positions_angstrom": {"Ge": [[9.762, 3.136, 11.644], [2.081, 8.981, 10.333], [1.46, 0.907, 5.757], [2.541, 12.087, 7.363], [8.254, 1.659, 2.713], [10.342, 13.621, 11.266], [8.538, 10.487, 9.2], [6.786, 11.962, 6.661], [4.227, 3.347, 13.782], [3.665, 6.725, 7.274], [3.093, 6.353, 2.915], [7.568, 12.365, 4.333], [8.624, 9.101, 5.482], [8.706, 10.656, 12.296], [1.186, 8.804, 0.105], [4.786, 13.314, 7.353], [12.829, 13.396, 8.497], [0.431, 11.736, 3.61], [6.2, 0.75, 1.593], [5.334, 4.675, 9.617], [12.854, 6.828, 11.729], [9.207, 13.803, 13.453], [12.825, 5.146, 1.256], [13.068, 1.833, 4.914], [13.514, 2.853, 0.015], [6.195, 8.011, 9.606], [6.516, 2.135, 9.542], [10.525, 5.598, 9.382], [0.484, 0.007, 12.669], [8.046, 7.231, 1.999], [12.357, 0.287, 1.766], [11.931, 3.515, 7.653], [1.236, 9.601, 6.497], [5.32, 8.666, 3.72], [2.844, 6.648, 10.896], [0.836, 11.168, 1.181], [0.134, 5.867, 5.325]], "Sb": [[10.276, 8.12, 0.558], [10.31, 1.897, 0.961], [6.575, 4.926, 2.034], [11.666, 10.96, 6.468], [2.68, 12.702, 4.654], [1.45, 5.873, 13.096], [5.394, 1.391, 5.622], [6.756, 0.785, 12.838], [3.58, 11.996, 12.368], [11.724, 6.735, 4.212]], "Se": [[3.148, 2.592, 6.065], [8.836, 12.473, 7.757], [12.561, 0.622, 10.873], [8.367, 7.011, 4.445], [4.246, 2.08, 2.03], [10.423, 8.765, 6.998], [13.166, 9.114, 12.473], [0.842, 7.214, 7.156], [0.428, 1.62, 1.97], [7.932, 3.697, 3.848], [11.087, 5.835, 13.406], [5.208, 6.425, 11.454], [13.322, 9.756, 4.627], [10.285, 5.089, 7.032], [3.336, 9.394, 12.548], [12.139, 3.915, 9.98], [1.265, 0.346, 8.161], [8.581, 5.01, 10.555], [5.161, 6.034, 4.068], [13.49, 10.411, 8.247], [6.309, 6.156, 7.925], [1.49, 4.794, 3.624], [13.191, 7.402, 2.127], [2.798, 8.647, 3.16], [6.969, 11.52, 11.02], [9.235, 10.676, 3.855], [11.488, 7.664, 9.885], [11.336, 4.444, 3.067], [2.856, 5.056, 9.06], [6.915, 2.698, 7.215], [6.658, 9.558, 6.761], [8.598, 8.327, 12.439], [1.772, 3.249, 12.723], [5.91, 12.486, 2.632], [2.665, 12.667, 0.843], [12.308, 13.096, 3.894], [12.799, 12.34, 0.14], [3.769, 5.807, 0.662], [11.544, 1.286, 6.984], [0.162, 3.823, 6.622], [9.151, 1.312, 9.923], [6.295, 8.722, 1.469], [7.654, 3.166, 13.308], [5.022, 0.24, 9.563], [3.98, 8.891, 8.632], [8.942, 0.388, 4.581], [1.391, 12.265, 11.087], [9.138, 11.63, 0.514], [10.596, 11.262, 10.792]]}}, "structure_relaxed_by_dft": {"cubic_cell_side_angstrom": 13.895, "positions_angstrom": {"Ge": [[9.885, 3.149, 11.561], [1.986, 9.061, 10.41], [1.437, 0.909, 5.705], [2.472, 12.098, 7.501], [8.318, 1.684, 2.786], [10.327, 13.591, 11.273], [8.538, 10.474, 9.198], [6.779, 12.013, 6.7], [4.458, 3.479, 13.886], [3.514, 6.715, 7.331], [3.082, 6.422, 2.897], [7.568, 12.394, 4.36], [8.622, 9.121, 5.541], [8.68, 10.625, 12.329], [1.252, 8.838, 0.047], [4.736, 13.329, 7.405], [12.799, 13.311, 8.509], [0.456, 11.706, 3.606], [6.265, 0.827, 1.67], [5.22, 4.651, 9.619], [12.882, 6.787, 11.739], [9.231, 13.82, 13.479], [12.825, 5.061, 1.217], [13.052, 1.815, 4.819], [13.786, 2.479, 13.777], [6.098, 7.999, 9.566], [6.467, 2.116, 9.701], [10.571, 5.626, 9.321], [0.397, 13.866, 12.639], [8.138, 7.221, 2.071], [12.352, 0.274, 1.793], [11.923, 3.518, 7.534], [1.3, 9.57, 6.372], [5.41, 8.615, 3.783], [2.76, 6.7, 10.998], [0.884, 11.17, 1.161], [0.09, 5.925, 5.259]], "Sb": [[10.327, 8.14, 0.55], [10.286, 1.96, 0.956], [6.624, 4.945, 2.075], [11.666, 10.969, 6.429], [2.677, 12.636, 4.746], [1.489, 5.771, 13.225], [5.391, 1.378, 5.672], [6.797, 0.877, 12.892], [3.658, 12.094, 12.377], [11.69, 6.782, 4.141]], "Se": [[3.128, 2.607, 6.029], [8.83, 12.516, 7.815], [12.545, 0.564, 10.873], [8.291, 7.027, 4.539], [4.307, 2.168, 2.098], [10.468, 8.759, 7.006], [13.225, 9.119, 12.418], [0.716, 7.255, 7.138], [0.528, 1.483, 2.009], [7.88, 3.684, 3.953], [11.048, 5.855, 13.383], [5.16, 6.459, 11.461], [13.295, 9.715, 4.603], [10.304, 5.142, 6.95], [3.367, 9.471, 12.576], [12.234, 3.948, 9.843], [1.181, 0.389, 8.147], [8.612, 4.961, 10.431], [5.126, 5.971, 4.08], [13.583, 10.553, 8.158], [6.173, 6.137, 7.878], [1.442, 4.86, 3.495], [13.106, 7.405, 2.025], [2.833, 8.714, 3.242], [6.948, 11.516, 11.058], [9.23, 10.681, 3.898], [11.541, 7.679, 9.897], [11.258, 4.467, 3.052], [2.685, 5.105, 9.16], [6.894, 2.619, 7.338], [6.652, 9.604, 6.82], [8.59, 8.297, 12.462], [2.079, 3.176, 12.783], [5.943, 12.534, 2.624], [2.677, 12.737, 0.792], [12.35, 13.063, 3.919], [12.799, 12.326, 0.15], [3.827, 5.987, 0.649], [11.555, 1.273, 6.905], [0.119, 3.85, 6.474], [9.183, 1.284, 9.916], [6.342, 8.665, 1.502], [7.893, 3.202, 13.392], [4.936, 0.239, 9.629], [3.826, 8.904, 8.66], [9.015, 0.369, 4.624], [1.473, 12.337, 11.049], [9.117, 11.634, 0.534], [10.576, 11.237, 10.808]]}}, "run_times": ["melt and quench on a learned NEP in LAMMPS, and an anneal on PET-MAD-S 1.6, 6 runs (96 to 104 atoms): 1,081 to 1,480 s each on 4 vCPUs (AMD EPYC).", "r²SCAN+rVV10 relaxation in VASP, 6 runs (96 to 104 atoms): 306 to 1,701 s each on 16 vCPUs (AMD EPYC).", "r²SCAN response to a field in VASP, 3 runs (96 to 101 atoms): 2,697 to 3,590 s each on 16 vCPUs (AMD EPYC).", "r²SCAN+rVV10 force constants in VASP, 3 runs (96 to 101 atoms): 437 to 1,092 s each on 16 vCPUs (AMD EPYC, Intel Xeon).", "r²SCAN+rVV10 elastic constants in VASP, 5 runs (96 to 104 atoms): 663 to 1,165 s each on 16 vCPUs (AMD EPYC, Intel Xeon).", "HSE06 levels in VASP, 4 runs (96 to 104 atoms): 120 to 319 s each on 16 vCPUs (AMD EPYC).", "r²SCAN optical spectrum in VASP, 4 runs (96 to 104 atoms): 382 to 696 s each on 16 vCPUs (AMD EPYC, Intel Xeon).", "r²SCAN response to a field in VASP, with no result: 108 s on 16 vCPUs (AMD EPYC).", "r²SCAN+rVV10 elastic constants in VASP, with no result: 1,549 s on 16 vCPUs (AMD EPYC)."]}